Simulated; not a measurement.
{"formula": "BiMg2VO6", "space_group": "Pnma", "property": "the electronic and static permittivities, Born charges and optical vibrations at Γ", "method": {"name": "the dielectric response, starting from the crystal as relaxed in r²SCAN0", "program": "our DFT code", "run_in": "r²SCAN0", "by_quantity": ["birefringence: r²SCAN0, of the electrons alone, at long wavelengths; in size", "refractive index: r²SCAN0, of the electrons alone, at long wavelengths"], "in_general": "Perturbation theory gives the electronic permittivity and, except in most magnets, the Born charges. Where it can't take the ground state's functional, another stands in. Harmonic vibrations give the ions' part. Against measurements, r²SCAN's electronic permittivity was typically 5% off (HSE06's 2%), at worst 31% high or 66% low, and the top frequency 3%. Across 120 crystals, r²SCAN's static permittivity was typically 4% off below 20, and 21% above. Our DFT code gives the electrons' response and force constants. A repeat uses VASP. Our own scripts take slopes where runs give only forces or Berry phases, impose symmetry and sum rules, find the modes, and apply Gonze and Lee's formulas.", "caveats": ["Our DFT code calculated the response to a field and the vibrations at Γ by perturbation theory in r²SCAN0, for the relaxed crystal. The force constants come from a coarser k-mesh than usual, and are corrected by the change that r²SCAN shows between the two. The field's k-mesh was a little too coarse. So the response is corrected by two thirds of the change that r²SCAN shows from that mesh to a converged one, since HSE06's electronic permittivity changed by about that share in our tests.", "Those differ slightly, which adds to the error of any difference between the runs, and can by itself fail a check."]}, "structure": {"cell": {"a": 12.202, "b": 5.409, "c": 7.856}, "sites": [["Bi", "4c", 0.0917, 0.25, 0.0095], ["Mg", "4c", 0.4073, 0.25, 0.1878], ["Mg", "4c", 0.4147, 0.25, 0.8029], ["V", "4c", 0.1986, 0.25, 0.4841], ["O", "4c", 0.2622, 0.25, 0.2969], ["O", "4c", 0.2905, 0.25, 0.641], ["O", "8d", 0.0054, 0.5023, 0.8314], ["O", "8d", 0.1175, 0.5077, 0.4946]], "relaxed_in": "r²SCAN0", "starting_structure": "a calculated one from the Materials Project"}, "values": {"electronic_permittivity": 3.47, "static_permittivity": 11.3, "refractive_index": 1.863, "birefringence": 0.128, "lowest_optical_vibration_at_Γ_in_cm⁻¹": 40, "highest_vibration_at_Γ_without_the_longitudinal_shift_in_cm⁻¹": 1029, "highest_vibration_at_Γ_with_the_longitudinal_shift_in_cm⁻¹": 1029}, "notes_on_the_results": {"notes": ["Our DFT code calculated the response to a field and the vibrations at Γ by perturbation theory in r²SCAN0, for the relaxed crystal. The force constants come from a coarser k-mesh than usual, and are corrected by the change that r²SCAN shows between the two. The field's k-mesh was a little too coarse. So the response is corrected by two thirds of the change that r²SCAN shows from that mesh to a converged one, since HSE06's electronic permittivity changed by about that share in our tests. Uncorrected, its mean is 3.45.", "Electronic permittivity ε∞, with the ions held: 3.33 along a, 3.78 along b and 3.30 along c, with a mean of 3.47. Well below the gap and above the vibrations, the mean gives a refractive index of 1.863, and the birefringence is 0.128.", "Born charges in e, as means over directions, with their range over an element's sites: Bi +3.47, Mg +2.35, V +3.72, O −2.11 to −1.77.", "Static permittivity, with the ions free and the cell held: 7.74 along a, 16.3 along b and 9.96 along c, with a mean of 11.3. Of the 7.87 that the ions add to the mean, 1.92 comes from the vibration at 71 cm⁻¹ (kinetic energy 44% O, 35% Bi and 17% V), 1.16 from that at 315 cm⁻¹ (84% O and 16% Mg) and 0.72 from that at 86 cm⁻¹ (53% O, 30% Bi and 16% V). The lowest vibration that adds 0.1 or more is at 70 cm⁻¹ (77% Bi and 18% O), and adds 0.47. The polar vibrations' mean frequency, weighted by what each adds and taken over inverse squares, is 111 cm⁻¹.", "Optical vibrations at Γ, without the longitudinal shift, run from 40 to 1029 cm⁻¹, and number 117. The lowest one's kinetic energy is 80% Bi and 12% O, and the highest one's 79% O and 19% V. With the field that a long polar wave brings, the polar vibrations reach 1021 cm⁻¹ at most, so the highest frequency is still the 1029 of one that isn't polar."]}, "run_times": {"this_calculation": ["Our DFT code, r²SCAN0 DFPT Γ-point phonons with their ground state (40 atoms, 8 k-points): 40 min on 32 vCPUs (AMD EPYC).", "Our DFT code, r²SCAN DFPT Γ-point phonons with their ground state, 2 runs (40 atoms): 59 s (8 k-points) and 2.8 min (24 k-points) on 16 vCPUs (AMD EPYC).", "Our DFT code, r²SCAN0 single point (40 atoms, 6 k-points): 22 s on 16 vCPUs (AMD EPYC).", "Our DFT code, r²SCAN0 DFPT permittivity and Born charges with their ground state (40 atoms, 6 k-points): 12 min on 16 vCPUs (Intel Xeon).", "Our DFT code, r²SCAN DFPT permittivity and Born charges with their ground state (40 atoms, 6 k-points): 66 s on 16 vCPUs (AMD EPYC).", "Our DFT code, r²SCAN DFPT permittivity and Born charges with their ground state (40 atoms, 24 k-points, further k-points of its own for the field's response): 39 s on 16 vCPUs (AMD EPYC).", "Together these used 26 vCPU-hours."]}}